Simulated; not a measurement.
{"formula": "Ho2SiO5", "space_group": "P2_1/c", "property": "barrier to an ion's migration", "of": {"ion": "Ho", "charge": 3, "mechanism": "vacancy", "path": "the easiest"}, "method": {"name": "r²SCAN in a supercell, on paths from nudged elastic bands in the learned potential PET-OMat", "program": "Our DFT code, with UPET 0.3.1 and ASE 3.30 for the paths", "known_error": ""}, "notes": ["The barrier is the least energy, above the lowest form of one isolated vacancy, at which the hops that were found join into an endless path. The energy to make the vacancy, its binding to other defects, and zero-point motion are left out.", "The potential's own figures come from structures that the learned potential PET-OMat relaxed and DFT didn't. The potential was trained on PBE, and has no notion of charge.", "Within one search, any second potential only recalculates the energies, with no atom moved, and its figures aren't given here.", "An element's sites are numbered in the order in which the structure lists them.", "The search follows a limited number of forms and hops, and can miss a lower path.", "Fixed settings of the search for hops, unless a run says otherwise: BFGS relaxes the defect's forms to 0.015 eV/Å or for 150 steps, whichever comes first. Each hop is first relaxed halfway along, in up to 5 of the roomiest ways past the atoms in between. Only hops that may bear on a barrier, and a few more, get a band, by one of those ways. Another way gets one only if its middle lies below that band's top, so a lower way can be missed. A band starts with 5 to 9 images between its ends, and has springs of 1 eV/Å² and the improved tangent. FIRE moves it to 0.3 eV/Å or for 25 steps, and then, with its top image climbing and looser limits for the others, to 0.04 eV/Å or for 80 steps. A band that passes a resting place is split there. A top image that hasn't settled is then moved on its own, by BFGS. A hop is given up if its ends relax to other places, if over 0.12 eV/Å is left on its top image, or if an atom jumps over 2.2 Å between images. In a larger cell BFGS relaxes each form and saddle to 0.01 eV/Å or for 110 steps, with a saddle kept from moving along its unstable mode, or along its band if none is found. It counts as lost there if its fastest atom's distance to one of its 4 nearest neighbours changes by over 0.3 Å. Any band still running 120 minutes into the search is stopped, and so is any relaxation at 180 minutes.", "Fixed settings of the denser bands in PET-OMat: up to 12 hops that still have no saddle, and may decide the easiest path or the barrier that was asked for, get such bands from two starts, and keep the lower. Those have 7 to 35 images between their ends, whatever number the run has set, and springs of 5 eV/Å². FIRE moves them whole for up to 250 steps, and only then do their top images climb, by BFGS. They are given up 220 minutes into the search, and in this potential the search's other two limits on time are 180 minutes longer than usual.", "Fixed settings of DFT's correction of a hop: it takes up to 10 quasi-Newton steps, which start from the potential's force constants and move no atom over 0.2 Å. They end once the next is predicted to change the energy by under 0.02 eV, or 0.06 after the last that is allowed, and that change is added. A saddle whose first forces reach 0.15 eV/Å (rms) is also tested by a step off it, if any step is left.", "The remaining notes are on the crystal's structure and ground state.", "A real form can lie above another if it is made at high pressure or temperature. DFT can also misrank two forms, as r²SCAN puts rutile above anatase, and hcp Co above bcc.", "Ho is calculated as trivalent, with its 4f electrons held in the core, so their moment and levels are left out. Its PAW file is pslibrary's, regenerated with an added f projector that was set by agreement with VASP.", "The gap in r²SCAN is usually too narrow, but the 4f levels that are left out, above all Pr's and Tb's, can really lie inside a wide gap, and make the real one narrower still."], "caution": "Some of these results are doubtful; see the notes after them.", "structure": {"cell": {"a": 9.008, "b": 6.806, "c": 6.653, "beta": 105.77}, "sites": [["Ho", "4e", 0.0286, 0.125, 0.232], ["Ho", "4e", 0.3745, 0.139, 0.0573], ["Si", "4e", 0.2993, 0.5893, 0.0259], ["O", "4e", 0.1141, 0.1184, 0.9391], ["O", "4e", 0.1142, 0.6357, 0.9908], ["O", "4e", 0.2916, 0.0716, 0.3372], ["O", "4e", 0.3749, 0.0508, 0.7248], ["O", "4e", 0.3953, 0.7153, 0.5187]], "relaxed_in": "r²SCAN", "starting_structure": "a measured one from the Crystallography Open Database"}, "values": {"barrier_eV": 2.4, "path_crosses_the_crystal": "in the bc plane", "hops_calculated_in_DFT": [{"between": "Ho1 and Ho1", "length_Å": 3.46, "saddle_above_the_lowest_form_eV": 2.4}], "energy_above_the_lowest_form_eV": {"Ho1": 0.0, "Ho2": 0.89}, "neighbours_of_the_moving_ion": {"at_the_limiting_saddle": "3 O at 2.03 to 2.29 Å, 3 more O at 2.47 to 2.70 Å and 2 Si at 2.98 to 3.04 Å", "nearest_other_atom_there": "Ho at 3.23 Å", "nearest_O_there_had_they_not_moved": "1.53 to 2.18 Å", "nearest_O_when_it_is_on_its_lattice_site": "7 at 2.21 to 2.52 Å"}, "by_the_learned_potential_alone": {"barrier_without_size_correction_eV": null, "energies_along_the_limiting_hop_without_size_correction_eV": [0.92, 0.99, 1.23, 1.57, 0.7, 1.16, 1.91, 1.48, 0.41, 0.01, 0.02, 0.44, 0.92, 0.92], "limiting_hop_bows_by_Å": 0.6}}, "ground_state": {"method": "r²SCAN", "program": "our DFT code", "energy_above_hull_meV_per_atom": 11, "magnetic_order_without_4f_moments": "none"}, "notes_on_the_results": {"notes": ["The supercell has 64 atoms and repeats every 9.5 Å, with the crystal's lattice held. The vacancy is made by removing Ho³⁺, against a uniform background charge, so no polaron goes with it. A real vacancy may take a lower charge than that.", "As the potential relaxes it in this supercell, without DFT, the vacancy is lowest at Ho1. It is 1.33 eV higher at Ho2. As DFT relaxed Ho1, an atom moved 0.9 Å, so its energy may be another form's.", "The potential, which knows no charge, moves atoms of another element by over 0.7 Å, so DFT also started the charged vacancy without that move. From both starts DFT left those atoms in the same places, to within 0.6 Å, though these needn't be where the potential put them.", "The path that was followed crosses the crystal along b. With other hops, which only the potential followed here and puts no higher than the limiting one, a path crosses the crystal in the bc plane.", "The barrier isn't corrected for the strain between the defect and its periodic copies, which is often worth 0.1 eV. The potential's correction, from a cell of 320 atoms (15.5 Å), wasn't applied, since the potential misses r²SCAN's energy for a form or saddle here by over 0.2 eV. With the larger cell's energies, the potential's own barrier would go from 1.91 to 2.32 eV. No elastic band was run there, and its forms and saddles were only relaxed again, so one of them may have turned into another. By a sum over point charges, the charge's interaction with its copies makes the barrier too high by about 1.6 eV divided by the static permittivity, which wasn't calculated.", "In the potential, and before any correction for the cell's size, the limiting hop has a resting place on the way, 1.90 eV below the saddle.", "On the potential's vacancy and saddle, r²SCAN found forces of 2.02 eV/Å (rms). Relaxing them in r²SCAN moved atoms by up to 0.89 Å. That took 9 steps for the vacancy and 9 steps for the saddle.", "Of 10 candidate hops, the potential has a finished band for 7. The search dropped 1 of the 10 beforehand, for lying over about 5 eV halfway or for sliding to another resting place. With no correction for the cell's size, it has the limiting hop's top at 1.91 eV. The lowest hops that this calculation left to the potential are one from Ho1 to Ho1, of 3.44 Å, with its top at 1.68 eV; one from Ho1 to Ho2, of 4.04 Å, at 3.15 eV; one from Ho2 to Ho2, of 3.20 Å, at 3.23 eV. Those with no finished band include one from Ho1 to Ho2, of 3.61 Å along ⟨2 0 −1⟩, whose roughly relaxed middle lies at 4.04 eV.", "No barrier is given for all three directions, since DFT didn't settle the saddle in 10 steps from the learned potential's structure.", "The potential's own barrier has no value, since the vacancy's forms shift against each other by 3.01 eV between supercells of 64 and 320 atoms. Taken as they stand, its energies give 1.91 eV in this supercell.", "The remaining notes are on the crystal's structure and ground state.", "The crystal lies 11 meV per atom above another structure of this formula, one built by analogy with a form of Dy₂SiO₅, in space group C2/c."]}, "run_times": {"this_property": ["The learned potential PET-OMat, relaxations and nudged elastic bands for a vacancy's hops, then single points of the smaller cell in MACE-MPA-0 (63 atoms, at least 7 paths, minima and saddles relaxed again with 319 atoms): 12 min on 16 vCPUs (AMD EPYC).", "The learned potential PET-OMat, finite-difference Hessian to precondition DFT's steps, 4 runs (63 atoms): 38 to 50 s each on 4 vCPUs, summing to 3.0 min.", "Our DFT code, r²SCAN single point, 36 runs (63 atoms, 1 k-point, charged cell): 16 to 27 s each on 4 vCPUs (Intel Xeon), summing to 13 min.", "Together these used 4.4 vCPU-hours."]}}